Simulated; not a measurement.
{"formula": "NaBeInCl4", "space_group": "P2_1/m", "property": "spin–orbit splittings at the band edges", "method": {"name": "r²SCAN with spin–orbit coupling", "program": "dft", "known_error": "In our tests on 11 semiconductors with no atom heavier than tellurium, r²SCAN's split-off energies were typically 5% under the measured ones (in Carrier and Wei, arXiv:cond-mat/0403409), while its gaps are usually too narrow, and its spin splittings have had only one test against measurement (Sakano et al., arXiv:1205.3005)."}, "notes": ["The bands, and so the gap, were made self-consistent with spin–orbit coupling, with no atom moved.", "The crystal has an inversion, which with time reversal keeps every level twofold, so no band's spins are split.", "Coordinates of k are in the reciprocal axes of the conventional cell.", "The remaining notes are on the crystal's structure and ground state.", "The gap of a halide in r²SCAN+rVV10 is typically 25 to 35% too narrow, by our tests."], "values": {"r²SCAN_gap_without_the_coupling_eV": 3.94, "r²SCAN_gap_with_the_coupling_eV": 3.91, "valence_top_at": "near k = (0, 0.42, 0.5)", "conduction_bottom_at": "Γ", "valence_spin_splitting_meV": 0, "valence_spin_splitting_coefficient_α_eV_Å": 0, "conduction_spin_splitting_meV": 0, "conduction_spin_splitting_coefficient_α_eV_Å": 0}, "structure": {"cell": {"a": 6.253, "b": 6.638, "c": 8.506, "beta": 109.62}, "sites": [["Na", "2e", 0.224, 0.25, 0.051], ["Be", "2e", 0.7945, 0.25, 0.1864], ["In", "2e", 0.2723, 0.25, 0.582], ["Cl", "2e", 0.5934, 0.25, 0.9444], ["Cl", "2e", 0.6123, 0.25, 0.3426], ["Cl", "4f", -0.0014, 0.5055, 0.7706]], "relaxed_in": "r²SCAN+rVV10", "starting_structure": "a calculated one from the Alexandria database"}, "ground_state": {"method": "r²SCAN+rVV10", "program": "dft", "energy_above_hull_meV_per_atom": 10, "magnetic_order": "none"}, "notes_on_the_results": {"notes": ["Without the coupling, neither edge is a threefold level that lies clear of the other bands, so no split-off energy is given."]}, "run_times": {"this_property": ["r²SCAN single point, 2 runs (14 atoms): 21 s (30 k-points) and 53 s (120 k-points) on 4 vCPUs (Intel Xeon).", "r²SCAN single point with band energies, 2 runs (14 atoms, 30 k-points): 10 s (bands at 40 k-points) and 19 s (bands at 76 k-points) on 16 vCPUs (Intel Xeon).", "r²SCAN single point with band energies, 2 runs (14 atoms, 30 k-points): 24 s (bands at 33 k-points) and 34 s (bands at 15 k-points) on 4 vCPUs (Intel Xeon).", "r²SCAN+SOC single point with band energies (14 atoms, 30 k-points, with a search for the band edges over many further k-points): 17 s on 16 vCPUs (Intel Xeon).", "Together these used 21 vCPU-minutes."]}}